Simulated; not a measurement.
{"material": "amorphous Ge₃₄S₃₆Te₃₀", "nominal_atomic_percent": {"Ge": 34.0, "S": 36.0, "Te": 30.0}, "how_its_cells_were_made": "A learned potential (a NEP) cooled 6 melts of about 100 atoms (starting temperature 1200 K) at 0.7 K/ps, under 0.3 GPa, and another, PET-MAD, annealed them. VASP, in r²SCAN+rVV10 without spin, then relaxed each glass's atoms and volume at 0 K. The melts were cooled under a load, which was chosen to bring six trial glasses near their measured densities. So fast a quench leaves more disorder than a real glass has, and the composition may really crystallise or unmix.", "cell": "Number 4 of 6. One cell's values scatter about the glass's.", "atoms_in_the_cell": {"Ge": 34, "S": 36, "Te": 30}, "structure": {"method": "A learned potential's quench, last relaxed in r²SCAN+rVV10 by our DFT code.", "cubic_cell_side_angstrom": 14.405, "positions_angstrom": {"Ge": [[5.74, 7.49, 11.92], [3.49, 11.14, 11.78], [8.38, 1.12, 12.39], [7.53, 0.98, 2.91], [12.94, 3.9, 13.65], [7.87, 9.25, 9.24], [1.5, 2.73, 3.75], [5.25, 4.0, 2.37], [9.98, 2.63, 4.68], [14.34, 1.14, 1.01], [5.36, 8.33, 9.55], [4.58, 8.51, 4.06], [2.49, 5.76, 9.73], [7.95, 4.55, 7.16], [8.82, 11.87, 2.72], [4.05, 12.71, 5.88], [8.94, 13.95, 5.58], [1.47, 8.86, 3.27], [11.04, 12.11, 7.56], [3.19, 10.54, 4.03], [7.97, 8.43, 2.28], [0.96, 11.21, 0.38], [12.43, 9.03, 7.98], [7.79, 7.14, 5.63], [11.55, 2.52, 12.12], [0.9, 0.07, 5.94], [7.7, 10.19, 12.22], [4.26, 4.58, 13.43], [12.68, 3.61, 2.63], [5.65, 1.31, 13.88], [13.38, 12.36, 6.73], [10.64, 9.82, 0.54], [13.58, 7.61, 1.05], [1.21, 13.81, 12.63]], "S": [[7.26, 11.26, 10.35], [12.62, 9.37, 14.14], [3.45, 9.41, 9.94], [14.34, 12.87, 4.73], [8.21, 8.16, 11.41], [5.89, 12.59, 7.17], [3.4, 4.55, 1.06], [6.84, 5.12, 5.3], [2.92, 10.83, 6.27], [10.45, 0.85, 13.18], [3.11, 0.3, 6.18], [7.05, 0.63, 5.07], [4.31, 12.46, 3.67], [8.68, 2.92, 2.88], [0.04, 13.94, 7.92], [11.69, 4.69, 0.96], [13.87, 13.71, 14.31], [0.32, 4.45, 2.91], [1.71, 0.93, 2.37], [10.83, 10.94, 2.48], [9.38, 2.86, 6.84], [8.76, 13.89, 1.75], [9.38, 7.94, 0.62], [7.54, 2.53, 13.95], [2.68, 7.34, 4.45], [10.75, 0.52, 4.74], [8.52, 11.89, 4.91], [7.17, 10.52, 2.09], [9.01, 6.54, 7.41], [9.36, 13.57, 7.72], [0.46, 2.85, 14.09], [0.23, 2.14, 5.5], [12.51, 1.44, 2.22], [9.22, 7.7, 4.0], [14.17, 10.35, 7.38], [11.59, 4.13, 4.51]], "Te": [[8.45, 1.69, 9.87], [3.74, 3.69, 4.58], [5.06, 1.12, 2.02], [13.4, 8.79, 3.64], [3.27, 12.7, 14.22], [13.47, 6.7, 7.47], [5.44, 14.1, 9.0], [6.58, 13.62, 12.75], [9.61, 11.52, 13.3], [12.99, 1.22, 10.44], [0.78, 11.05, 12.03], [4.61, 6.12, 8.21], [1.2, 7.87, 8.96], [6.72, 5.46, 13.24], [1.87, 8.5, 0.71], [3.9, 2.29, 12.25], [10.07, 4.22, 10.79], [2.92, 6.48, 12.25], [11.65, 9.44, 10.45], [5.7, 7.21, 2.08], [10.48, 9.81, 6.49], [11.14, 6.53, 12.11], [3.15, 13.06, 9.92], [11.71, 12.19, 10.06], [6.11, 9.01, 6.13], [5.39, 9.66, 13.45], [13.33, 3.62, 9.08], [6.47, 3.9, 9.22], [1.66, 3.49, 8.81], [13.81, 5.99, 12.38]]}}, "density": {"method": "The volume that VASP's r²SCAN+rVV10 gave after the learned potential's quench.", "known_error": "It was about 4% under the measured density in 32 chalcogenide glasses and films.", "g_per_cm3": 4.14}, "thermal_conductivity": {"method": "Calculated by the harmonic theory of Allen and Feldman, in r²SCAN+rVV10 without spin, by our plane-wave PAW DFT code. That relaxed the cell's atoms again at its volume, to 0.003 eV/Å, and found its force constants by perturbation theory, at 300 eV and Γ. They were interpolated to 4×4×4 wavevectors. The long-ranged forces of the Born charges are left out in this cell, where the filled and empty levels at that k-point, which may be a defect's, lie within 0.5 eV, and the levels there are smeared by 0.05 eV. A mode's diffusivity sums its couplings to the others by the heat flux, and we gave that sum's delta function a Gaussian's standard deviation of 0.45 meV, which is four spacings of the lower half of the modes. The modes have Bose–Einstein statistics, and the structure is frozen at every temperature. Anharmonicity, the long free paths of sound waves, any electrons' heat and a film's interfaces are left out.", "known_error": "It usually reads low, and it failed its check on changes. For about 35 chalcogenide glasses and films at room temperature, it gave a median of about 0.75 of the measured value, and 0.6 to 1.15 for eight in ten. Most bulk selenides read about 0.7, as did Ge₂Sb₂Te₅, the best-measured film, while one laboratory's films and two Te-rich glasses mostly read high. It followed the changes among bulk Ge–Ga–Se glasses, but among like tellurides it did worse than assuming none. Other temperatures are unchecked, and many such glasses soften or crystallise below 600 K.", "at_300_k_w_per_m_k": 0.145, "along_x_y_and_z_at_300_k_w_per_m_k": [0.149, 0.162, 0.124], "by_temperature_w_per_m_k": {"100 K": 0.129, "150 K": 0.138, "200 K": 0.142, "250 K": 0.144, "300 K": 0.145, "400 K": 0.146, "500 K": 0.147, "600 K": 0.147}}, "run_times": ["r²SCAN+rVV10 relaxation, perturbation theory and Allen–Feldman sums in our DFT code (100 atoms): 828 s on 16 vCPUs (Intel Xeon)."]}